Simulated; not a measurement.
{"formula": "SrIrCuAl5", "space_group": "Imm2", "property": "electric field gradients and quadrupole couplings", "method": {"name": "r²SCAN", "program": "dft", "known_error": "These runs use's own PAW data, which differ from the ground state's."}, "notes": ["The gradients are for atoms at rest. Vzz is the tensor's principal value of largest size. A coupling is the size of eQVzz/h, for the isotope's tabulated quadrupole moment Q (Stone, IAEA, INDC(NDS)-0833, 2021). A site's number counts its element's sites in the structure's order.", "Spin–orbit coupling is left out, which can move the gradients at and beside Ir. In our tests it moved some heavy elements' by next to nothing, and Bi's in Bi₂Se₃ by over half.", "At Sr, Cu, Al1, Al2 and Al3, a coarser mesh of k-points may change the gradient by up to a quarter, or by 0.04 × 10²¹ V/m² where it is small."], "structure": {"cell": {"a": 4.056, "b": 7.252, "c": 9.987}, "sites": [["Sr", "2a", 0, 0, 0], ["Ir", "2b", 0, 0.5, 0.2292], ["Cu", "2b", 0, 0.5, 0.7558], ["Al", "2b", 0, 0.5, 0.9903], ["Al", "4d", 0, 0.1873, 0.6581], ["Al", "4d", 0, 0.1885, 0.3392]], "relaxed_in": "r²SCAN", "starting_structure": "a calculated one from the Open Quantum Materials Database"}, "values": {"sites": {"Sr": {"Vzz_1e21_V_per_m2": 6.72, "asymmetry": 0.21, "isotope": "87Sr", "quadrupole_coupling_size_MHz": 49.6, "highest_NQR_line_MHz": 8.23}, "Ir": {"Vzz_1e21_V_per_m2": 6.14, "asymmetry": 0.39, "Vzz_axis": "along a", "isotope": "191Ir", "quadrupole_coupling_size_MHz": 121, "highest_NQR_line_MHz": 62.1}, "Cu": {"Vzz_1e21_V_per_m2": 1.09, "asymmetry": 0.43, "isotope": "63Cu", "quadrupole_coupling_size_MHz": 5.78, "highest_NQR_line_MHz": 2.98}, "Al1": {"Vzz_1e21_V_per_m2": -5.34, "asymmetry": 0.08, "isotope": "27Al", "quadrupole_coupling_size_MHz": 18.9, "highest_NQR_line_MHz": 5.67}, "Al2": {"Vzz_1e21_V_per_m2": 2.69, "asymmetry": 0.1, "isotope": "27Al", "quadrupole_coupling_size_MHz": 9.52, "highest_NQR_line_MHz": 2.85}, "Al3": {"Vzz_1e21_V_per_m2": -2.37, "asymmetry": 0.43, "isotope": "27Al", "quadrupole_coupling_size_MHz": 8.41, "highest_NQR_line_MHz": 2.44}}}, "ground_state": {"method": "r²SCAN", "program": "dft", "energy_above_hull_meV_per_atom": 15, "magnetic_order": "none"}, "notes_on_the_results": {"notes": ["By Löwdin's projections in the DFT code, Ir's d orbitals hold 8.27 electrons, and dxy + dx²−y² − (dxz + dyz)/2 − dz² is −0.01, with z along the axis of Vzz. These counts move charge from anions to cations, so they compare only between sites with like neighbours, and to about 0.03 electron. A positive imbalance makes Vzz more positive, but uneven p orbitals, which aren't counted, often outweigh it.", "The gradient at Ir is less sure than the known error says."]}, "run_times": {"this_property": ["r²SCAN single point with electric field gradients (8 atoms, 2,880 k-points): 94 s on 4 vCPUs (Intel Xeon).", "r²SCAN single point with electric field gradients on a coarser k-mesh as a check (8 atoms, 1,536 k-points): 70 s on 4 vCPUs (Intel Xeon).", "r²SCAN single point (8 atoms, 576 k-points): 27 s on 4 vCPUs (AMD EPYC).", "Together these used 13 vCPU-minutes."]}}